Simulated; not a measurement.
{"formula": "V3Ga", "space_group": "Pm-3n", "property": "orbital make-up of the electronic states", "method": {"name": "r²SCAN, with Löwdin's projections of the states", "program": "our DFT code", "known_error": "In our tests on 61 crystals, our DFT code and VASP agreed within 0.05 eV on a centre and 1 point on a share nine times in ten, but another choice of orbitals often changes a share by 10 to 60% of itself, and typically moves a centre by 0.1 eV, or by 0.3 for an early metal's d and 0.7 for a metal's p."}, "notes": ["Our DFT code projects the states on free atoms' orbitals, made orthogonal by Löwdin's method, and our own script averages over energy, so counts and shares are approximate.", "A shell's centre is the mean energy of the middle 80% of its filled states, over all its element's atoms, and its marks are the means around their 10% and 90% points. Its count includes its share of the bonds, so a formally empty shell has one too.", "Energies are from the Fermi level, and states are counted down to −17 eV. A shell may have gaps between its marks, so its centre is a mean and needn't be a level. Weight in a distant band can pull a mark far out, and the centre too.", "Densities of states are of both spins, and are converged to about 5%, except beside narrow peaks and in dips. Those at the Fermi level are averaged over about 0.1 eV, so beside a steep edge they take in its tail.", "The rest of the states lies in shells that aren't named, such as most elements' outer s, or in no orbital, as between the atoms. Most metals' empty p shells aren't projected on, so their neighbours' counts and shares take in part of that weight.", "The remaining notes are on the crystal's structure and ground state.", "A real form can lie above another if it is made at high pressure or temperature. DFT can also misrank two forms, as r²SCAN puts rutile above anatase, and hcp Co above bcc.", "r²SCAN can give a metal moments that are too large, or that the real one lacks, and can choose the wrong order."], "caution": "The crystal's structure or ground state is in some doubt; see the notes after the results.", "structure": {"cell": {"a": 4.815}, "sites": [["V", "6c", 0.25, 0, 0.5], ["Ga", "2a", 0, 0, 0]], "relaxed_in": "r²SCAN", "starting_structure": "a calculated one from the Materials Project"}, "values": {"filled_shells": {"V 3d": {"electrons_per_atom": 3.9, "centre_eV": -1.51, "lower_mark_eV": -3.4, "upper_mark_eV": -0.3}, "Ga 4s": {"electrons_per_atom": 1.2, "centre_eV": -7.27, "lower_mark_eV": -8.4, "upper_mark_eV": -4.5}, "Ga 4p": {"electrons_per_atom": 2.8, "centre_eV": -2.85, "lower_mark_eV": -4.6, "upper_mark_eV": -1.0}}, "states_at_the_fermi_level_per_eV_per_atom": 0.85, "mean_states_per_eV_per_atom_in_ranges_from_the_fermi_level": {"−1.5 to 0 eV": 1.14, "−0.3 to 0 eV": 1.05, "0 to 0.3 eV": 0.75, "0 to 1.5 eV": 0.75}, "shares_at_the_fermi_level_percent": {"V 3d": 85, "Ga 4p": 7, "Ga 4s": 1, "the rest": 7}, "states_at_the_fermi_level_per_eV_per_atom_of_its_element": {"V 3d": 0.97, "Ga 4s": 0.018, "Ga 4p": 0.24}}, "ground_state": {"method": "r²SCAN", "program": "our DFT code", "energy_above_hull_meV_per_atom": 29, "magnetic_order": "antiferromagnetic"}, "notes_on_the_results": {"notes": ["Within 1.5 eV of the Fermi level the density of states, per eV and atom and averaged over about 0.1 eV, is highest (1.90) at the lower end of that range. Within 1.5 eV of the Fermi level it is lowest (0.38) at +0.35 eV.", "The remaining notes are on the crystal's structure and ground state.", "The crystal lies 29 meV per atom above another structure of this formula, one from our own calculations in space group Fm-3m.", "In its magnetic order, a distortion strains the crystal by up to 0.8% and shifts atoms by up to 0.05 Å, which is averaged out in the structure that is given."]}, "run_times": {"this_property": ["Our DFT code, r²SCAN single point with density of states (8 atoms, 8×8×8 k-mesh, 14×14×14 k-mesh for the density of states, spin-polarised): 36 s on 16 vCPUs (AMD EPYC)."]}}